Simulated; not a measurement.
{"formula": "VSb3(PO4)6", "space_group": "P1", "property": "surface energy and band edges", "of": {"face": "(0 0 1)", "terminations": ["Sb, with 3 O at 0.36 Å, 3 O at 1.11 Å, 3 P at 1.47 Å, 3 O at 1.62 Å and VO3 at 2.78 Å beneath it as cut", "Sb, with 3 O at 0.33 Å, 3 O at 1.12 Å, 3 P at 1.49 Å, 3 O at 1.59 Å and SbO3 at 2.79 Å beneath it as cut"]}, "method": {"name": "r²SCAN+U (U = 1 eV on V) on a slab", "program": "dft"}, "notes": ["The cut breaks 10.1 Sb–O (1.96 to 1.97 Å) bonds per nm², for the two new faces together.", "The slab's two sides differ, so its energy and stress are their means, and any pair of numbers is in the order of the terminations.", "With a U, the d or f electrons at a face may have several states, and no other was sought.", "The slab is bare and stoichiometric. A learned potential (PET-OMat) chose its cut.", "The values leave out spin–orbit coupling.", "The remaining notes are on the crystal's structure and ground state.", "In our tests on oxides, the gap in r²SCAN with a U missed measured ones by 0.5 eV on average, and was about as often too wide as too narrow.", "r²SCAN+U can choose the wrong magnetic order, or give one to a crystal that really has none.", "With a U, an order of the d orbitals can distort a crystal far more than it really does."], "caution": "Some of these results are doubtful; see the notes after them.", "values": {"mean_surface_energy_J_per_m2": null, "ionisation_energy_eV": null, "electron_affinity_eV": null}, "structure": {"cell": {"a": 8.294, "b": 8.297, "c": 8.869, "alpha": 117.85, "beta": 90.01, "gamma": 119.97}, "sites": [["V", "1a", 0, 0, 0], ["Sb", "1a", 0.207, 0.4169, 0.6265], ["Sb", "1a", 0.5064, 0.0146, 0.5234], ["Sb", "1a", 0.7136, 0.4292, 0.1452], ["P", "1a", 0.1026, 0.5003, 0.3243], ["P", "1a", 0.3151, 0.2146, 0.8228], ["P", "1a", 0.3944, 0.2181, 0.3231], ["P", "1a", 0.6065, 0.9228, 0.8233], ["P", "1a", 0.8215, 0.9262, 0.3225], ["P", "1a", 0.8972, 0.5049, 0.8224], ["O", "1a", 0.0174, 0.0939, 0.4777], ["O", "1a", 0.033, 0.4225, 0.7749], ["O", "1a", 0.0559, 0.3007, 0.1537], ["O", "1a", 0.0747, 0.4617, 0.4807], ["O", "1a", 0.1182, 0.1014, 0.8429], ["O", "1a", 0.2429, 0.0915, 0.15], ["O", "1a", 0.3156, 0.6946, 0.3733], ["O", "1a", 0.3365, 0.0354, 0.6746], ["O", "1a", 0.3484, 0.3841, 0.7747], ["O", "1a", 0.3763, 0.0557, 0.3737], ["O", "1a", 0.3811, 0.4014, 0.4774], ["O", "1a", 0.3889, 0.7389, 0.7761], ["O", "1a", 0.4806, 0.3534, 0.9989], ["O", "1a", 0.6022, 0.342, 0.3103], ["O", "1a", 0.6365, 0.9748, 0.6745], ["O", "1a", 0.6433, 0.1258, 0.9992], ["O", "1a", 0.6765, 0.9942, 0.3726], ["O", "1a", 0.6967, 0.3352, 0.6737], ["O", "1a", 0.7372, 0.7055, 0.3097], ["O", "1a", 0.7399, 0.859, 0.8425], ["O", "1a", 0.8481, 0.9055, 0.1501], ["O", "1a", 0.8699, 0.5141, 0.9981], ["O", "1a", 0.9664, 0.5717, 0.3103], ["O", "1a", 0.9825, 0.7221, 0.8435]], "relaxed_in": "r²SCAN+U (U = 1 eV on V)", "starting_structure": "a calculated one from the Alexandria database", "slab": {"atoms": 102, "thickness_A": 22.4, "surface_cell": {"a": 8.29, "b": 8.3, "gamma": 120.0}}}, "ground_state": {"method": "r²SCAN+U", "program": "dft", "energy_above_hull_meV_per_atom": 0, "magnetic_order": "ferromagnetic", "kind_of_order_is_decided_in_this_method": false}, "notes_on_the_results": {"notes": ["Those differ slightly, which adds to the error of any difference between the runs, and can by itself fail a check.", "As cut, the slab has an electric field inside, from a polar cut or from charge that passes between its sides, and it wasn't relaxed. Another termination of this face needn't have one. Such a field tilts a slab's levels, and makes its energy depend on its thickness. Its electrons may also have filled other orbitals than the crystal's, which can itself give a field. So its figures are unreliable, and none is given as a value.", "The remaining notes are on the crystal's structure and ground state.", "The crystal's structure is within 0.1 Å of space group R3.", "The crystal's relaxation began in space group R3 with 34 atoms in the primitive cell, and didn't keep that symmetry.", "The magnetic order is undecided, since the lowest states are too close to rank with confidence. The spins lie 8.3 Å or more apart and hardly couple, so they would be paramagnetic at all but the lowest temperatures."], "on_the_method": {"known_error": "None applies, since it gives no value."}}, "run_times": {"this_property": ["The learned potential PET-OMat, first guess at the structure, which DFT may not use (34 atoms): 19 s on 4 vCPUs (AMD EPYC).", "The learned potential PET-OMat, screening and relaxations of candidate slabs, 6 runs: from 9 s (at most 96 atoms) to 14 min (at most 200 atoms, 12 faces) on 16 vCPUs, summing to 27 min.", "r²SCAN+U single point, 15 runs (spin-polarised): from 18 s (34 atoms, 36 k-points) to 23 min (102 atoms, 49 k-points, cell with vacuum) on 16 vCPUs, summing to 1.8 h.", "r²SCAN+U single point (170 atoms, 35 k-points, spin-polarised, cell with vacuum): 57 min on 32 vCPUs (Intel Xeon).", "r²SCAN+U single point, with its SCF unconverged (102 atoms, 9 k-points, spin-polarised, cell with vacuum): 51 min on 16 vCPUs (Intel Xeon).", "r²SCAN+U single point, with its SCF unconverged (170 atoms, 6 k-points, spin-polarised, cell with vacuum): 57 min on 32 vCPUs (Intel Xeon).", "r²SCAN+U single point, unfinished (102 atoms, 9 k-points, spin-polarised, cell with vacuum): 6.3 h on 32 vCPUs (Intel Xeon).", "r²SCAN+U relaxation in a fixed cell, 5 runs (spin-polarised): from 1.9 min (34 atoms, 36 k-points, 6 steps) to 7.8 min (68 atoms, 25 k-points, cell with vacuum, 2 steps) on 16 vCPUs, summing to 21 min.", "r²SCAN+U single point, out of memory (170 atoms, 6 k-points, spin-polarised, cell with vacuum): 14 s on 32 vCPUs (Intel Xeon).", "r²SCAN+U single point (170 atoms, 6 k-points, spin-polarised, cell with vacuum): 81 min on 32 vCPUs (Intel Xeon).", "r²SCAN+U single point with band energies (34 atoms, 3×3×3 k-mesh, bands at 1 k-point, spin-polarised): 31 s on 16 vCPUs (Intel Xeon).", "HSE06 single point with band energies (34 atoms, 3×3×3 k-mesh, bands at 3 k-points, spin-polarised): 3.1 min on 32 vCPUs (Intel Xeon).", "Together these used 361 vCPU-hours.", "These runs were for 5 cuts of its faces together."]}}